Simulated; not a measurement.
{"material": "amorphous Si₉₀Mg₁₀ oxide", "family": "silicate glasses and oxynitrides", "design": {"base": "Si", "second": "Mg", "second_percent": 10, "third": null, "third_percent": 0, "fourth": null, "fourth_percent": 0, "nitrogen": 0}, "nominal_atomic_percent": {"Mg": 3.45, "O": 65.52, "Si": 31.03}, "method": "One cell of this glass, which learned potentials quenched from the melt and DFT then relaxed. One cell's values scatter about the glass's. Springs kept the hot anions from pairing. So fast a quench leaves more disorder than a real glass has, and the composition may really crystallise or unmix. VASP then calculated the cells in r²SCAN+rVV10 at one k-point, without spin. A cell counts as relaxed if no force is over 0.15 eV/Å. A learned potential proposes how the ions follow a strain or a field, and directions in which it slides are pinned. That can leave one cell's modulus a fifth too high. The moduli are Voigt's averages, an upper bound. Neighbours are counted within 1.32 times the cation's usual distance to its three nearest anions, and their means are over the cations. The mean bond length averages each kind of bond's median. The formation energy is from the elements' crystals and molecules, whose runs had their own cutoff and k-meshes, with no correction. The electrons' responses are plain r²SCAN's. The spectrum is of independent electrons on a finer mesh, with the empty bands raised by HSE06's shift. Tauc's line is fitted where α is 30,000 to 200,000 per cm, and no gap is given where it ends well below the cells' lowest transitions. The index is at 633 nm, from ε∞ in a finite field, with that spectrum's dispersion.", "check_against_measurements": {"summary": "Against measurements on dense films and bulk glasses of oxides and oxynitrides, this method's mean error, and its root-mean-square error in a change, were: density 1% low and 5% (45 cases); Young's modulus 18% low and 21% (29 cases); index 1% high and 3% (34 cases); dielectric constant κ 3% low and 37% (76 cases); Tauc gap 13% low and 23% (31 cases, and 1 with no value). Over amorphous materials of all sorts, they were 1% high and 2% for 50 bond lengths, and 1% high and 13% for 53 coordination numbers. No formation energy or thermal conductivity was compared.", "properties": {"density": {"bar": "met", "least_change_taken_as_resolved": "12%"}, "Young's modulus": {"bar": "missed, with an error in a change of 21% (23% among films), against a bar of 11% and 64% for predicting no change", "least_change_taken_as_resolved": "26%"}, "refractive index": {"bar": "missed, with an error in a change of 4.1% among films, against a bar of 3.5% and 19% for predicting no change", "least_change_taken_as_resolved": "7%"}, "dielectric constant κ": {"bar": "missed, with an error in a change of 37% (45% among films), against a bar of 15% and 90% for predicting no change", "least_change_taken_as_resolved": "57%"}, "Tauc gap": {"bar": "missed, with an error in a change of 23%, against a bar of 9% and 39% for predicting no change", "least_change_taken_as_resolved": "26%"}, "mean bond length": {"bar": "missed, with an error in a change of 2.7% among films, against a bar of 2% and 22% for predicting no change", "least_change_taken_as_resolved": "4%"}, "mean coordination number": {"bar": "missed, with an error in a change of 13% (15% among films), against a bar of 10% and 69% for predicting no change", "least_change_taken_as_resolved": "17%"}}}, "atoms_in_the_cell": {"Mg": 4, "O": 66, "Si": 31}, "density_g_per_cm3": 2.333, "youngs_modulus_gpa": 73.989, "mean_coordination": 4.0, "mean_bond_length_angstrom": 1.661, "formation_energy_ev_per_atom": -2.968, "static_dielectric_constant": 4.625, "refractive_index": 1.492, "tauc_gap_ev": 7.038, "bulk_modulus_gpa": 41.141, "shear_modulus_gpa": 30.822, "electronic_dielectric_constant": 2.201, "hse06_gap_between_levels_at_gamma_ev": 5.665, "failures": [], "structure_from_the_learned_potential": {"cubic_cell_side_angstrom": 11.285, "positions_angstrom": {"Mg": [[8.742, 4.372, 2.962], [9.204, 7.096, 9.829], [2.281, 2.904, 4.618], [9.939, 3.015, 5.655]], "O": [[8.209, 8.587, 9.494], [3.502, 8.206, 5.383], [1.431, 7.064, 8.995], [2.632, 1.143, 0.996], [5.3, 3.811, 6.237], [6.164, 1.831, 8.926], [3.67, 0.928, 8.477], [5.472, 4.82, 11.119], [10.174, 6.777, 8.01], [11.245, 3.413, 8.215], [5.16, 8.3, 2.121], [7.793, 11.2, 9.73], [4.818, 4.684, 8.568], [9.323, 6.535, 2.747], [5.229, 5.272, 2.437], [5.776, 2.837, 3.809], [4.028, 7.509, 9.837], [10.104, 6.731, 0.09], [5.07, 8.061, 7.489], [0.921, 5.571, 6.936], [0.655, 3.085, 5.765], [10.02, 3.246, 10.549], [7.532, 4.365, 1.539], [5.768, 6.879, 5.291], [2.795, 5.845, 1.938], [1.11, 3.262, 0.465], [8.498, 0.026, 4.753], [1.433, 10.893, 7.478], [7.661, 6.194, 7.066], [10.782, 0.35, 3.578], [1.934, 7.505, 0.15], [2.684, 3.667, 7.228], [4.883, 0.638, 10.89], [0.434, 6.868, 2.213], [3.707, 5.967, 6.643], [6.927, 9.461, 0.375], [3.964, 2.88, 10.138], [3.259, 9.626, 8.711], [4.002, 10.108, 3.716], [5.963, 0.506, 4.795], [1.132, 2.36, 2.918], [8.963, 4.721, 8.767], [1.654, 9.96, 5.047], [8.323, 7.346, 4.902], [7.297, 4.852, 4.711], [5.041, 0.899, 2.242], [9.831, 2.857, 3.766], [0.643, 8.339, 6.873], [7.607, 2.436, 5.617], [10.581, 10.455, 5.971], [5.752, 9.616, 9.398], [7.652, 8.566, 2.641], [3.514, 1.501, 4.396], [10.35, 1.936, 1.432], [9.666, 4.781, 6.174], [3.235, 4.54, 4.229], [3.762, 10.163, 1.074], [3.401, 3.404, 1.892], [10.404, 4.572, 1.595], [6.8, 6.796, 0.831], [8.862, 2.083, 8.47], [9.866, 9.135, 3.794], [2.912, 5.266, 10.292], [7.401, 0.351, 7.132], [3.812, 10.649, 6.359], [2.52, 8.386, 2.556]], "Si": [[9.796, 3.325, 8.982], [4.96, 1.382, 3.8], [4.311, 4.454, 10.089], [4.691, 1.554, 9.584], [2.104, 2.552, 1.538], [8.827, 7.928, 3.491], [3.264, 9.783, 5.103], [6.619, 8.282, 1.428], [9.139, 5.598, 7.394], [10.789, 3.283, 0.643], [0.746, 9.888, 6.387], [7.238, 9.678, 10.063], [2.575, 6.842, 10.127], [4.107, 0.446, 1.003], [6.412, 3.506, 5.109], [3.878, 9.223, 2.361], [7.328, 0.773, 5.576], [1.935, 7.148, 1.724], [10.414, 6.239, 1.526], [10.815, 1.847, 2.98], [3.049, 10.913, 7.768], [9.924, 10.601, 4.493], [0.527, 6.949, 7.677], [7.558, 1.042, 8.604], [1.052, 3.949, 7.065], [6.284, 5.256, 1.185], [4.111, 4.495, 7.133], [3.71, 4.789, 2.747], [4.502, 7.282, 6.207], [7.245, 6.33, 5.501], [4.568, 8.696, 8.883]]}}, "structure_relaxed_by_dft": {"cubic_cell_side_angstrom": 11.293, "positions_angstrom": {"Mg": [[8.739, 4.369, 2.968], [9.286, 7.169, 9.814], [2.283, 2.906, 4.614], [9.98, 3.033, 5.653]], "O": [[8.223, 8.615, 9.501], [3.52, 8.218, 5.384], [1.425, 7.074, 9.004], [2.637, 1.16, 1.002], [5.315, 3.822, 6.252], [6.151, 1.837, 8.926], [3.663, 0.92, 8.485], [5.439, 4.807, 11.16], [10.193, 6.787, 8.002], [11.254, 3.405, 8.215], [5.135, 8.296, 2.099], [7.778, 11.219, 9.749], [4.831, 4.697, 8.586], [9.32, 6.551, 2.728], [5.246, 5.275, 2.464], [5.769, 2.843, 3.815], [4.023, 7.51, 9.844], [10.134, 6.712, 0.072], [5.085, 8.061, 7.497], [0.93, 5.567, 6.945], [0.675, 3.082, 5.775], [10.044, 3.253, 10.552], [7.536, 4.354, 1.539], [5.782, 6.879, 5.293], [2.819, 5.867, 1.964], [1.11, 3.276, 0.475], [8.506, 0.032, 4.77], [1.432, 10.901, 7.469], [7.67, 6.189, 7.07], [10.788, 0.356, 3.588], [1.933, 7.497, 0.16], [2.698, 3.675, 7.262], [4.879, 0.643, 10.895], [0.435, 6.844, 2.219], [3.719, 5.976, 6.654], [6.928, 9.455, 0.378], [3.949, 2.883, 10.136], [3.261, 9.619, 8.694], [4.018, 10.114, 3.711], [5.966, 0.507, 4.793], [1.131, 2.367, 2.925], [8.986, 4.726, 8.769], [1.664, 9.965, 5.034], [8.344, 7.344, 4.905], [7.31, 4.851, 4.71], [5.047, 0.906, 2.239], [9.841, 2.862, 3.773], [0.67, 8.336, 6.858], [7.606, 2.439, 5.624], [10.591, 10.442, 5.965], [5.748, 9.617, 9.417], [7.621, 8.553, 2.659], [3.507, 1.496, 4.387], [10.362, 1.931, 1.432], [9.683, 4.793, 6.169], [3.246, 4.538, 4.252], [3.753, 10.181, 1.074], [3.403, 3.423, 1.902], [10.394, 4.568, 1.6], [6.791, 6.787, 0.833], [8.851, 2.086, 8.494], [9.855, 9.153, 3.773], [2.9, 5.266, 10.295], [7.395, 0.353, 7.144], [3.816, 10.666, 6.354], [2.501, 8.406, 2.556]], "Si": [[9.802, 3.322, 8.989], [4.961, 1.385, 3.801], [4.303, 4.456, 10.101], [4.681, 1.557, 9.587], [2.107, 2.567, 1.547], [8.822, 7.933, 3.488], [3.277, 9.795, 5.098], [6.605, 8.274, 1.428], [9.151, 5.601, 7.396], [10.795, 3.284, 0.644], [0.755, 9.889, 6.375], [7.235, 9.692, 10.075], [2.569, 6.844, 10.137], [4.108, 0.454, 1.002], [6.416, 3.509, 5.115], [3.866, 9.232, 2.355], [7.328, 0.776, 5.586], [1.933, 7.15, 1.736], [10.418, 6.233, 1.521], [10.824, 1.851, 2.983], [3.047, 10.917, 7.765], [9.925, 10.61, 4.493], [0.542, 6.952, 7.67], [7.549, 1.049, 8.617], [1.068, 3.945, 7.08], [6.283, 5.247, 1.195], [4.124, 4.504, 7.148], [3.725, 4.8, 2.77], [4.517, 7.289, 6.209], [7.26, 6.327, 5.502], [4.571, 8.693, 8.888]]}}, "run_times": ["melt and quench on the learned potential PET-MAD-S 1.6, 4 runs (99 to 101 atoms): 3,915 to 6,703 s each on 4 vCPUs (AMD EPYC, Intel Xeon).", "r²SCAN+rVV10 relaxation in VASP, 6 runs (99 to 101 atoms): 216 to 407 s each on 16 vCPUs (AMD EPYC, Intel Xeon).", "r²SCAN response to a field in VASP, 4 runs (99 to 101 atoms): 1,406 to 1,574 s each on 16 vCPUs (AMD EPYC).", "r²SCAN+rVV10 force constants in VASP, 4 runs (99 to 101 atoms): 446 to 697 s each on 16 vCPUs (AMD EPYC, Intel Xeon).", "r²SCAN+rVV10 elastic constants in VASP, 6 runs (99 to 101 atoms): 618 to 1,498 s each on 16 vCPUs (AMD EPYC, Intel Xeon).", "HSE06 levels in VASP, 4 runs (99 to 101 atoms): 126 to 330 s each on 16 vCPUs (AMD EPYC, Intel Xeon).", "r²SCAN optical spectrum in VASP, 4 runs (99 to 101 atoms): 366 to 690 s each on 16 vCPUs (AMD EPYC).", "melt and quench on the learned potential PET-MAD-S 1.6 (with VASP's single points, to correct its pressure), 2 runs (99 to 101 atoms): 9,168 to 9,471 s each on 4 vCPUs (AMD EPYC).", "r²SCAN response to a field in VASP (again, by damped steps, as the Born charges had missed their sum rule), 2 runs (99 to 101 atoms): 947 to 2,259 s each on 16 vCPUs (AMD EPYC, Intel Xeon)."]}